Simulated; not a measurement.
{"formula": "Ba2PdTiO6", "space_group": "Fm-3m", "property": "band gap", "method": {"name": "HSE06, without phonons or spin–orbit coupling, but for the values that name the coupling", "program": "dft", "known_error": "We have no test on such crystals, and in our tests on nine compounds of Pd, Pt or Ir without moments, none an oxide, fluoride or chloride, HSE06 missed the measured gap by 0.3 eV on average, either way."}, "notes": ["HSE06's band edges were sought on its k-mesh, at points where the ground state's bands lie at or near their edges, and where its own levels pointed to a narrower gap. So a place that symmetry doesn't fix is usually taken from those bands, and is only rough.", "Coordinates of k are in the reciprocal axes of the conventional cell."], "values": {"band_gap_eV": 2.09, "gap_type": "direct", "valence_top_at": "near k = (0.8, 0, 0)", "conduction_bottom_at": "near k = (0.8, 0, 0)", "least_direct_gap_eV": 2.09, "band_gap_with_spin_orbit_eV": 2.05}, "structure": {"cell": {"a": 8.004}, "sites": [["Ba", "8c", 0.25, 0.25, 0.25], ["Pd", "4a", 0, 0, 0], ["Ti", "4b", 0.5, 0.5, 0.5], ["O", "24e", 0.2534, 0, 0]], "relaxed_in": "r²SCAN", "starting_structure": "a calculated one from the Alexandria database"}, "ground_state": {"method": "r²SCAN", "program": "dft", "energy_above_hull_meV_per_atom": 41, "band_gap_eV": 0.87, "magnetic_order": "none"}, "notes_on_the_results": {"notes": ["The conduction bands are as low at Γ, to within 0.01 eV.", "The gap with spin–orbit coupling is HSE06's, less the 0.04 eV that the coupling takes from the gap in r²SCAN on this structure."]}, "run_times": {"this_property": ["HSE06 single point with band energies (10 atoms, 5×5×5 k-mesh, bands at 3 k-points): 25 s on 16 vCPUs (AMD EPYC).", "r²SCAN+SOC single point with band energies (10 atoms, 5×5×5 k-mesh, with a search for the band edges over many further k-points): 7 s on 16 vCPUs (AMD EPYC).", "Together these used 8.5 vCPU-minutes.", "Of these, the runs added for a study of the band edges with spin–orbit coupling (methods run: r²SCAN+SOC) used 1.9 vCPU-minutes.", "A calculation may also rest on runs that weren't added for it."]}}